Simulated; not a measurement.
{"formula": "Ba3Sr2In4", "space_group": "P-3m1", "property": "plasma frequency and Fermi velocity", "method": {"name": "r²SCAN", "program": "The DFT code and BoltzTraP2 26.3.1", "known_error": "In our tests on 28 metals, its plasma frequencies missed the measured ones by 13% in the median and were mostly too high, most of all in the magnets Fe and FeSn, at 1.7 and 2.6 times the measured."}, "notes": ["BoltzTraP2 interpolated the bands from 1429 irreducible k-points. The sums over the Fermi surface are at 300 K, without spin–orbit coupling. The plasma frequency is Drude's, unscreened. All electrons are taken to have one mean free path λ, which isn't calculated. Correlations that make electrons heavier are left out."], "structure": {"cell": {"a": 5.958, "c": 11.18}, "sites": [["Ba", "1a", 0, 0, 0], ["Ba", "2d", "1/3", "2/3", 0.4111], ["Sr", "2d", "1/3", "2/3", 0.7904], ["In", "2c", 0, 0, 0.356], ["In", "2d", "1/3", "2/3", 0.0982]], "relaxed_in": "r²SCAN", "starting_structure": "a calculated one from the Alexandria database"}, "values": {"plasma_frequency_eV": 2.67, "rms_fermi_velocity_1e5_m_per_s": 3.81, "resistivity_times_mean_free_path_1e-16_ohm_m2": 28.7, "lowest_plasma_frequency_eV": 2.47, "highest_plasma_frequency_eV": 3.03, "resistivity_times_mean_free_path_along_best_axis_1e-16_ohm_m2": 25.7, "resistivity_times_mean_free_path_along_worst_axis_1e-16_ohm_m2": 30.4}, "ground_state": {"method": "r²SCAN", "program": "dft", "energy_above_hull_meV_per_atom": 59, "magnetic_order": "none"}, "notes_on_the_results": {"notes": ["The plasma frequency is 2.47 eV in the ab plane and 3.03 along c, with a root mean square of 2.67. On their own k-mesh, these sums have 0.72 states per eV and atom at the Fermi level.", "The resistivity times λ is 30.4 × 10⁻¹⁶ Ω m² in the ab plane and 25.7 along c, with a harmonic mean of 28.7."]}, "run_times": {"this_property": ["r²SCAN single point with band energies (9 atoms, 196 k-points, bands at 31 k-points): 19 s on 4 vCPUs (AMD EPYC).", "r²SCAN single point with band energies, 8 runs (9 atoms, 196 k-points): from 13 s (bands at 84 k-points) to 39 s (bands at 1,429 k-points) on 16 vCPUs (AMD EPYC), summing to 2.7 min.", "BoltzTraP2, band interpolation and Boltzmann transport, 5 runs (9 atoms, 6 bands): from 2 s (31 irreducible k-points) to 15 s (1,429 irreducible k-points) on 4 vCPUs, summing to 27 s.", "Together these used 47 vCPU-minutes."]}}